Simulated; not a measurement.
{"formula": "SrZn3", "space_group": "Cmcm", "property": "relaxed structure and formation energy", "method": {"name": "r²SCAN", "program": "dft", "known_error": "On alloys and other crystals with few anions or none in our tests, it missed measured formation enthalpies by 0.05 eV per atom and volumes by 1.5% on average. Its competing phases and elements may have used any of our builds. Put on one zero, their energies agreed within 0.13 meV per atom in nine of ten, but about one magnetic run in fifty ended in another state."}, "notes": ["A learned potential took the relaxation's first steps, and DFT finished it. No distortion of lower symmetry was looked for, except any that an order of spins or orbitals brings, so the crystal may be unstable against one.", "The hull is built from a list of measured and predicted phases of these elements, in the same method. Most of those were relaxed by a learned potential and then loosely by DFT, which in a few left the potential's cell as it was.", "The states at the Fermi level are averaged over about 0.1 eV.", "A label such as Zn1 counts that element's sites, in the structure's order.", "The formation energy is relative to fcc Sr (ferromagnetic in r²SCAN, unlike the real metal; the moments lower that metal by about 8 meV per Sr atom) and hcp Zn."], "structure": {"cell": {"a": 4.174, "b": 11.365, "c": 7.311}, "sites": [["Sr", "4c", 0, 0.0414, 0.25], ["Zn", "4c", 0, 0.7621, 0.25], ["Zn", "8f", 0, 0.3221, 0.0662]], "relaxed_in": "r²SCAN", "before_relaxation": {"source": "a calculated one from the Alexandria database", "space_group": "Cmcm", "cell": {"a": 4.201, "b": 11.422, "c": 7.429}, "sites": [["Sr", "4c", 0, 0.0453, 0.25], ["Zn", "4c", 0, 0.7644, 0.25], ["Zn", "8f", 0, 0.332, 0.0636]]}}, "values": {"formation_energy_eV_per_atom": -0.234, "energy_above_hull_meV_per_atom": 18, "cohesive_energy_eV_per_atom": 1.79, "band_gap_eV": 0.0, "states_at_fermi_level_per_eV_per_atom": 0.41, "unenhanced_sommerfeld_coefficient_mJ_per_K2_per_mol_of_atoms": 0.96, "density_g_per_cm3": 5.43, "volume_Å3_per_atom": 21.67, "magnetic_order": "none", "dimensions_of_bonding": 3, "is_polar": false, "nearest_neighbours_Å": {"Zn–Zn": 2.5, "Sr–Zn": 3.17}, "neighbours": {"Sr": "13 Zn at 3.17 to 3.52 Å and 2 Sr at 3.77 Å", "Zn1": "6 Zn (2 at 2.50 and 4 at 2.57 Å) and 3 Sr (1 at 3.17 and 2 at 3.26 Å)", "Zn2": "6 Zn at 2.50 to 2.82 Å and 5 Sr (1 at 3.46, 2 at 3.48 and 2 at 3.52 Å)"}, "lowest_mixture_of_other_formulas": [{"formula": "SrZn5", "space_group": "Pnma", "share_of_atoms": 0.5, "formation_energy_eV_per_atom": -0.26, "structure_is_from": "the Materials Project"}, {"formula": "SrZn2", "space_group": "Imma", "share_of_atoms": 0.5, "formation_energy_eV_per_atom": -0.246, "structure_is_from": "the Materials Project"}], "energy_above_that_mixture_meV_per_atom": 18}, "notes_on_the_results": {"notes": ["Another structure of this formula, one built by analogy with a form of SrHg₃, in space group Pmmn, lies 3 meV per atom below the crystal, which counts as a tie, and its volume is about 3% larger.", "No lower state came from starting with parallel spins."]}, "run_times": {"relaxation_and_ground_state": ["The learned potential PET-MAD, first guess at the structure, which DFT may not use (8 atoms): 8 s on 4 vCPUs (AMD EPYC).", "r²SCAN single point, 5 runs (8 atoms): from 15 s to 30 s (both of those: 240 k-points, spin-polarised, light settings) on 4 vCPUs (Intel Xeon), summing to 1.8 min.", "r²SCAN relaxation, 2 runs (8 atoms): 18 s (240 k-points, 6 steps) and 26 s (540 k-points, 5 steps) on 16 vCPUs (Intel Xeon).", "r²SCAN single point with band energies (8 atoms, 300 k-points, bands at 244 k-points): 16 s on 16 vCPUs (Intel Xeon).", "Together these used 24 vCPU-minutes."]}}